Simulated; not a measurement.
{"formula": "MgCuAu6", "space_group": "P4/mmm", "property": "orbital make-up of the electronic states", "method": {"name": "r²SCAN, with Löwdin's projections of the states", "program": "our DFT code", "known_error": "In our tests on 61 crystals, our DFT code and VASP agreed within 0.05 eV on a centre and 1 point on a share nine times in ten, but another choice of orbitals often changes a share by 10 to 60% of itself, and typically moves a centre by 0.1 eV, or by 0.3 for an early metal's d and 0.7 for a metal's p."}, "notes": ["Our DFT code projects the states on free atoms' orbitals, made orthogonal by Löwdin's method, and our own script averages over energy, so counts and shares are approximate.", "A shell's centre is the mean energy of the middle 80% of its filled states, over all its element's atoms, and its marks are the means around their 10% and 90% points. Its count includes its share of the bonds, so a formally empty shell has one too.", "Energies are from the Fermi level, and states are counted down to −12 eV. A shell may have gaps between its marks, so its centre is a mean and needn't be a level. Weight in a distant band can pull a mark far out, and the centre too.", "Densities of states are of both spins, and are converged to about 5%, except beside narrow peaks and in dips. Those at the Fermi level are averaged over about 0.1 eV, so beside a steep edge they take in its tail.", "These states are calculated without spin–orbit coupling, which would split Au 5d."], "caution": "Some of these results are doubtful; see the notes after them.", "values": {"filled_shells": {"Cu 3d": {"electrons_per_atom": 9.8, "centre_eV": -2.3, "lower_mark_eV": -4.0, "upper_mark_eV": -1.8}, "Au 5d": {"electrons_per_atom": 9.8, "centre_eV": -4.79, "lower_mark_eV": -6.6, "upper_mark_eV": -2.7}}, "states_at_the_fermi_level_per_eV_per_atom": 0.3, "mean_states_per_eV_per_atom_in_ranges_from_the_fermi_level": {"−1.5 to 0 eV": 0.27, "−0.3 to 0 eV": 0.28, "0 to 0.3 eV": 0.31, "0 to 1.5 eV": 0.27}, "shares_at_the_fermi_level_percent": {"Au 5d": 24, "Cu 3d": 3, "the rest": 72}, "states_at_the_fermi_level_per_eV_per_atom_of_its_element": {"Cu 3d": 0.071, "Au 5d": 0.097}}, "structure": {"cell": {"a": 5.755, "c": 4.029}, "sites": [["Mg", "1a", 0, 0, 0], ["Cu", "1c", 0.5, 0.5, 0], ["Au", "2f", 0, 0.5, 0], ["Au", "4k", 0.2527, 0.2527, 0.5]], "relaxed_in": "r²SCAN", "starting_structure": "a calculated one from the Alexandria database"}, "ground_state": {"method": "r²SCAN", "program": "our DFT code", "energy_above_hull_meV_per_atom": 19, "magnetic_order": "none"}, "notes_on_the_results": {"notes": ["Within 1.5 eV of the Fermi level the density of states, per eV and atom and averaged over about 0.1 eV, is highest (0.35) at the lower end of that range. Within 1.5 eV of the Fermi level it is lowest (0.17) at −0.75 eV.", "The rest of the states lies in shells that aren't named, such as most elements' outer s, or in no orbital, as between the atoms. At the Fermi level it is so large that the named shells are a poor description. Most metals' empty p shells aren't projected on, so their neighbours' counts and shares take in part of that weight."]}, "run_times": {"this_property": ["Our DFT code, r²SCAN single point with density of states (8 atoms, 324 k-points, 2,304-point k-mesh for the density of states): 16 s on 16 vCPUs (AMD EPYC)."]}}